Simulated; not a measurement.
{"formula": "Mg3MoN4", "space_group": "Pmn2_1", "property": "point defect", "of": {"defect": "N vacancy", "site": ["N", "4b", 0.2305, 0.6774, 0.5976]}, "method": {"name": "DD-RSH-CAM supercell at one k-point, with the atoms held where r²SCAN left them after a search in PBEsol, and corrected for its size", "program": "VASP 6.6.1, with our DFT code for the band gap and the permittivities, and pydefect 0.10.1 for the correction", "known_error": "Seven anion vacancies' levels were 0.2 eV from measured ones on average."}, "notes": ["The remaining notes are on the crystal's structure and ground state.", "The gap in r²SCAN is typically 20 to 30% too narrow, by our tests."], "caution": "Some of these results are doubtful; see the notes after them.", "values": {"stable_charges": null, "transition_levels": null}, "structure": {"cell": {"a": 6.726, "b": 5.816, "c": 5.229}, "sites": [["Mg", "2a", 0, 0.1612, 0], ["Mg", "4b", 0.2476, 0.3309, 0.4993], ["Mo", "2a", 0, 0.8293, 0.4906], ["N", "2a", 0, 0.1351, 0.5969], ["N", "2a", 0, 0.8266, 0.1381], ["N", "4b", 0.2305, 0.6774, 0.5976]], "relaxed_in": "r²SCAN", "starting_structure": "a calculated one from the Materials Project"}, "ground_state": {"method": "r²SCAN", "program": "our DFT code", "energy_above_hull_meV_per_atom": 0, "magnetic_order": "none"}, "notes_on_the_results": {"notes": ["Charges from +3 to −3 were calculated, in a supercell of 64 atoms whose images lie 10.3 Å apart. There, at one mean-value k-point, away from Γ, VASP relaxed 17 defect structures with PBEsol, and then, with r²SCAN, the best at each charge that the defect held. A relaxation stops, often at its first step in the second functional, once it is predicted to gain under 4 meV more in the first or 8 meV in the second, and that gain is counted. One that runs out of steps may have up to 50 meV left. The size correction (after Kumagai and Oba) uses a static permittivity of 8.6 to 10.8 by axis. Of three sites it is on the one that is lowest at a charge of +3, by 0.04 and 0.35 eV in PBEsol. Its other charges were started only there, and on another site its levels may differ.", "VASP then ran DD-RSH-CAM on seven of the defect's structures and on the perfect cell, with the atoms held. Those are the states that were stable in r²SCAN or might become so, and the hybrid hasn't tested any other charge. The valence-band top is the perfect cell's highest level, moved by r²SCAN's step from its k-point to the true top, and the gap of 5.1 eV is DD-RSH-CAM's by our DFT code. DD-RSH-CAM's share of exact exchange falls from 100% at short range to 20% at long range, which is the inverse of the crystal's electronic permittivity, and is half way between at 0.4 Å. Where a band edge is made of d levels whose shell isn't full, DD-RSH-CAM's gap can be far too wide: by 1 to 3 eV in the monoxides from MnO to NiO (Liu et al., 2020, J. Phys.: Condens. Matter 32, 015502). In our tests it is 0.7 eV too wide in TiO₂, whose shell is empty, and in LiCoO₂, whose cobalt has no moment, it is 6.5 eV where HSE06 gives 4.2.", "Its levels in DD-RSH-CAM aren't settled, since at a charge of −2 a carrier has a wide orbital, which in so small a cell gains up to 0.4 eV too much by exchange with itself.", "Counting from the valence-band top, the study from r²SCAN's energies, in HSE06's gap of 4.3 eV, has (+2/+1) at 0.86 eV; (+1/0) at 3.08 eV; (0/−1) at 3.60 eV. That puts (+2/+1) 3.39 eV, (+1/0) 1.18 eV and (0/−1) 0.66 eV below HSE06's conduction-band bottom.", "These further numbers aren't settled. By DD-RSH-CAM's own states, at +3, +2, +1, 0, −1, −2 and −3, (+3/+2) lies 0.04 eV above the valence-band top, (+2/+1) lies 1.27 eV above the valence-band top, (+1/0) lies 1.61 eV below the conduction-band bottom, (0/−1) lies 1.04 eV below the conduction-band bottom and (−1/−2) lies 0.02 eV below the conduction-band bottom. The energy of so spread an electron depends on the cell. At its one k-point, the perfect crystal's lowest empty level lies 0.00 eV above the conduction-band bottom, and the electron gains up to 0.39 eV by exchange with itself.", "The remaining notes are on the crystal's structure and ground state.", "Learned potentials relaxed some other structures of this formula and put them higher, and DFT didn't calculate them, so one may still be lower."]}, "run_times": {"this_property": ["Our DFT code, r²SCAN DFPT permittivity and Born charges with their ground state (16 atoms, 48 k-points, further k-points of its own for the field's response): 12 s on 16 vCPUs (AMD EPYC).", "Our DFT code, RPA@r²SCAN dielectric matrix at one q-point with its ground state (16 atoms, 2 k-points, 853 empty bands, 150 eV screening cutoff): 29 s on 16 vCPUs (AMD EPYC).", "Our DFT code, DD-RSH-CAM single point (16 atoms, 36 k-points): 25 s on 16 vCPUs (AMD EPYC).", "Our DFT code, DD-RSH-CAM's screened stand-in single point with band energies (16 atoms, 36 k-points, bands at 6 k-points): 83 s on 16 vCPUs (AMD EPYC).", "Our DFT code, r²SCAN single point (16 atoms, 48 k-points): 7 s on 4 vCPUs (AMD EPYC 9R45).", "Our DFT code, HSE06 single point with band energies (16 atoms, 36 k-points, bands at 6 k-points): 66 s on 16 vCPUs (AMD EPYC).", "Our DFT code, r²SCAN single point with band energies (16 atoms, 108 k-points, bands at 4 k-points): 15 s on 4 vCPUs (AMD EPYC).", "Our DFT code, r²SCAN DFPT Γ-point phonons, permittivity and Born charges with their ground state (16 atoms, 48 k-points, further k-points of its own for the field's response): 91 s on 4 vCPUs (Intel Xeon 6975P-C).", "pydefect, finite-size charge corrections, 27 runs: 2 to 3 s each on 4 vCPUs, summing to 65 s.", "Its runs, timed or not, include those on the perfect crystal, and the semilocal search for the defect's structures."]}}